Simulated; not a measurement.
{"formula": "KCmS2", "space_group": "R-3m", "property": "Bader charges", "method": {"name": "r²SCAN+rVV10, with Bader's analysis of the density", "program": "our DFT code", "known_error": "In our tests on over 100 crystals, our DFT code's and VASP's mean charges of an element differed by 0.01 e in the median, and by about 0.3 e at most, in perchlorates, where our DFT code's match a calculation with all the electrons."}, "notes": ["A Bader charge is not an oxidation state: in a salt it's usually smaller, and in an alloy it also counts how the atoms share the space.", "Our own script averages the atoms' charges, and gives any maximum of the density on a bond between two like atoms of a non-metal or metalloid to those atoms.", "The values leave out spin–orbit coupling.", "The remaining notes are on the crystal's structure and ground state.", "Nearly all the compounds of Cm from which the hull is built are copies of like elements' compounds, so a missing competing phase is likelier than usual.", "A non-collinear magnetic order, of which none was calculated, may be lower.", "The gap in r²SCAN+rVV10 is typically 20 to 30% too narrow, by our tests.", "With spin–orbit coupling a gap in r²SCAN+rVV10 is usually too narrow, so it needn't be nearer the real one than the gap without.", "r²SCAN+rVV10 can choose the wrong magnetic order, or give one to a crystal that really has none."], "values": {"mean_charges_e": {"K": 0.8, "Cm": 1.86, "S": -1.33}, "mean_basin_volumes_Å3": {"K": 20.8, "Cm": 19.7, "S": 32.9}}, "structure": {"cell": {"a": 4.11, "c": 21.824}, "sites": [["K", "3a", 0, 0, 0], ["Cm", "3b", 0, 0, 0.5], ["S", "6c", 0, 0, 0.236]], "relaxed_in": "r²SCAN+rVV10", "starting_structure": "a calculated one, made by putting other elements into a structure from the Materials Project or the Crystallography Open Database, with its cell estimated from like compounds, by learned potentials and a fit to DFT's volumes"}, "ground_state": {"method": "r²SCAN+rVV10", "program": "our DFT code", "energy_above_hull_meV_per_atom": 0, "magnetic_order": "antiferromagnetic"}, "run_times": {"this_property": ["Our DFT code, r²SCAN+rVV10 single point with Bader charges (8 atoms, 196 k-points, spin-polarised): 9 s on 16 vCPUs (AMD EPYC)."]}}